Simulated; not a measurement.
{"formula": "YMg2Pt9", "space_group": "R-3m", "property": "Bader charges", "method": {"name": "r²SCAN, with Bader's analysis of the density", "program": "our DFT code", "known_error": "In our tests on over 100 crystals, our DFT code's and VASP's mean charges of an element differed by 0.01 e in the median, and by about 0.3 e at most, in perchlorates, where our DFT code's match a calculation with all the electrons."}, "notes": ["Sites are numbered by element in the order of the structure's list, and are given only where an element's atoms differ by 0.05 e or more.", "A Bader charge is not an oxidation state: in a salt it's usually smaller, and in an alloy it also counts how the atoms share the space.", "Our own script averages the atoms' charges, and gives any maximum of the density on a bond between two like atoms of a non-metal or metalloid to those atoms.", "Electrons between the atoms, as in an electride, count as an atom's unless the density has a maximum there.", "The values leave out spin–orbit coupling."], "caution": "The crystal's structure or ground state is in some doubt; see the notes after the results.", "values": {"mean_charges_e": {"Y": 1.95, "Mg": 1.67, "Pt": -0.59}, "charges_of_unlike_sites_e": {"Pt1": -0.68, "Pt2": -0.5, "Pt3": -0.6}, "mean_basin_volumes_Å3": {"Y": 15.0, "Mg": 6.3, "Pt": 20.4}}, "structure": {"cell": {"a": 5.281, "c": 26.176}, "sites": [["Y", "3a", 0, 0, 0], ["Mg", "6c", 0, 0, 0.1443], ["Pt", "3b", 0, 0, 0.5], ["Pt", "6c", 0, 0, 0.3333], ["Pt", "18h", 0.1644, 0.8356, 0.2469]], "relaxed_in": "r²SCAN", "starting_structure": "a guess, made by putting other elements into a known structure and scaling its cell"}, "ground_state": {"method": "r²SCAN", "program": "our DFT code", "energy_above_hull_meV_per_atom": 102, "magnetic_order": "none"}, "notes_on_the_results": {"notes": ["The remaining notes are on the crystal's structure and ground state.", "Another structure of this formula, one from Alexandria in space group P4/mmm, lies 91 meV per atom below the crystal."]}, "run_times": {"this_property": ["Our DFT code, r²SCAN single point with Bader charges (12 atoms, 500 k-points): 44 s on 4 vCPUs (Intel Xeon)."]}}